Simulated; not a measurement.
{"material": "amorphous Hf₆₂Nb₃₈ oxide", "nominal_atomic_percent": {"Hf": 19.44, "Nb": 11.91, "O": 68.65}, "how_its_cells_were_made": "The learned potential PET-MAD-S 1.6 cooled 6 melts of about 100 atoms (starting temperature 3900 to 4400 K) at 85 to 96 K/ps, with its pressure corrected to DFT's, to 45% of their starting temperature, and then to 300 K in a few ps. VASP, in r²SCAN+rVV10 without spin, then relaxed each glass's atoms and volume at 0 K. Springs kept the hot anions from pairing. So fast a quench leaves more disorder than a real glass has, and the composition may really crystallise or unmix.", "cells": 6, "density": {"method": "The volume that VASP's r²SCAN+rVV10 gave after the learned potential's quench.", "known_error": "It was 4% from the measured density (root mean square) in 45 oxide glasses and dense films.", "g_per_cm3": 7.28}, "thermal_conductivity": {"method": "Calculated by the harmonic theory of Allen and Feldman, in r²SCAN+rVV10 without spin, by our plane-wave PAW DFT code. That relaxed each cell's atoms again at its volume, to 0.003 eV/Å, and found its force constants by perturbation theory, at 500 eV and Γ. They were interpolated to 4×4×4 wavevectors, with the long-ranged forces of the Born charges. A mode's diffusivity sums its couplings to the others by the heat flux, and we gave that sum's delta function a Gaussian's standard deviation of 1.1 to 1.2 meV, which is four spacings of the lower half of the modes. The modes have Bose–Einstein statistics, and the structure is frozen at every temperature. Anharmonicity, the long free paths of sound waves, any electrons' heat and a film's interfaces are left out.", "known_error": "It usually reads low, and it failed its check on films. For about 55 bulk oxide glasses at room temperature, it gave a median 0.8 of the measured value, and 0.65 to 1.1 for eight in ten. About a quarter of those were measured as diffusivities, which we multiplied by our own heat capacities. For 19 oxide and nitride films the median was 0.8 too, but that range was 0.5 to 1.6, and it predicted the changes between one laboratory's films no better than assuming none. In–Zn and In–Ga–Zn oxides read 0.45 to 0.75, and no oxide of Hf or Zr could be checked. Other temperatures are nearly unchecked, and the cold values can be much lower still, as Si₃N₄'s was at 100 K.", "numerical_tests": "In tests on three to fourteen oxide cells each, other k-points, a higher cutoff or HSE06 moved the value at 300 K by under 2%. Twice the atoms moved Al₂O₃'s by 2%, and SiO₂'s by −1 ± 8%. VASP's force constants, with our own sum, agreed within 3% in two cells.", "cautions": ["Some of these results are doubtful; see the notes after them."], "at_300_k_w_per_m_k": 0.786, "its_standard_error_over_the_cells": 0.03, "by_cell_at_300_k_w_per_m_k": {"1": 0.705, "2": 0.694, "3": 0.856, "4": 0.808, "5": 0.874, "6": 0.779}, "thermal_diffusivity_at_300_k_mm2_per_s": 0.328, "by_temperature_w_per_m_k": {"100 K": 0.375, "150 K": 0.524, "200 K": 0.638, "250 K": 0.723, "300 K": 0.786, "400 K": 0.866, "500 K": 0.912, "600 K": 0.94}, "notes_on_the_results": {"cautions": ["In cell 1, some interpolated modes away from Γ are imaginary, and are left out."]}}, "minimum_thermal_conductivity": {"method": "Cahill and Pohl's formula, for comparison, with the speeds of sound from Voigt's averages of VASP's r²SCAN+rVV10 elastic constants. For those a learned potential proposed how the ions follow a strain.", "known_error": "For about 75 oxides and nitrides, the value at 300 K was a median 1.0 times the measured one, and 0.7 to 1.6 for eight in ten. Such cells' Young's moduli average about a fifth under the measured ones, so the speeds are probably a tenth low.", "longitudinal_and_transverse_speeds_km_per_s": [4.71, 2.52], "at_300_k_w_per_m_k": 0.89, "at_high_temperature_w_per_m_k": 0.98}, "thermodynamics": {"method": "Our harmonic sums over the same r²SCAN+rVV10 modes of our DFT code, at constant volume.", "known_error": "They weren't checked against measurements. They leave out anharmonicity, expansion, the glass transition and the configurational entropy.", "heat_capacity_j_per_g_k": {"100 K": 0.136, "150 K": 0.204, "200 K": 0.258, "250 K": 0.299, "300 K": 0.329, "400 K": 0.368, "500 K": 0.39, "600 K": 0.404}, "vibrational_entropy_at_300_k_j_per_k_and_mole_of_atoms": 19.7, "zero_point_energy_mev_per_atom": 69.8}, "vibrations": {"method": "Our sums over the same harmonic r²SCAN+rVV10 modes and Allen–Feldman diffusivities of our DFT code, with the cells pooled. A participation ratio is 1 where all atoms share a mode's energy equally.", "known_error": "They weren't checked against measurements. In four cells of various glasses, VASP's wavenumbers agreed within about 5 cm⁻¹ (root mean square). So small a cell describes the lowest band poorly, and overstates a localised mode's participation ratio.", "columns": ["per cent of the modes", "their mean diffusivity in mm²/s", "per cent of the conductivity at 300 K", "their mean participation ratio at Γ", "per cent of the infrared intensity at Γ, by the Born charges of every cell"], "by_wavenumber_per_cm": {"0 to 50": [1.8, 0.818, 5.8, 0.21, 0.1], "50 to 100": [7.4, 0.472, 14.1, 0.24, 0.7], "100 to 150": [9.3, 0.366, 13.5, 0.27, 1.6], "150 to 200": [8.8, 0.318, 10.8, 0.35, 3.5], "200 to 250": [8.6, 0.277, 8.8, 0.39, 5.9], "250 to 300": [7.9, 0.28, 7.8, 0.38, 8.8], "300 to 350": [6.9, 0.289, 6.7, 0.37, 9.6], "350 to 400": [6.9, 0.288, 6.3, 0.36, 10.5], "400 to 450": [7.0, 0.282, 5.8, 0.33, 10.0], "450 to 500": [6.6, 0.274, 4.9, 0.32, 10.0], "500 to 550": [5.7, 0.267, 3.8, 0.28, 9.0], "550 to 600": [5.0, 0.288, 3.3, 0.26, 8.6], "600 to 650": [4.3, 0.313, 2.7, 0.26, 7.9], "650 to 700": [3.4, 0.309, 1.9, 0.26, 4.0], "700 to 750": [2.8, 0.338, 1.5, 0.26, 2.8], "750 to 800": [2.6, 0.297, 1.1, 0.23, 2.4], "800 to 850": [2.6, 0.241, 0.8, 0.18, 2.3], "850 to 900": [1.5, 0.167, 0.3, 0.09, 1.2], "900 to 950": [0.8, 0.129, 0.1, 0.07, 0.8], "950 to 1000": [0.1, 0.158, 0.0, 0.04, 0.2]}}, "dielectric_response": {"method": "Perturbation theory in r²SCAN+rVV10 by our DFT code, on a shifted 2×2×2 mesh, with the ions' part from the harmonic modes at Γ. One soft mode can dominate that part in a cell, so these are medians over every cell.", "known_error": "These weren't themselves checked against measurements. In 356 oxide cells both constants were a median 2% above those of a method in VASP, whose static constant erred by about 25% against measured oxides. That one was 1.6 to 1.8 times too high for five of nine films with much La or Zr, and only 0.4 to 0.6 of the four highest measured constants, those of Nb₂O₅, SrTa₂O₆, LaLuO₃ and a bismuth borate.", "electronic_dielectric_constant": 4.56, "static_dielectric_constant": 20.1, "mean_born_charges_e": {"Hf": 5.16, "Nb": 5.86, "O": -2.49}}, "run_times": ["r²SCAN+rVV10 relaxation, perturbation theory with a field and Allen–Feldman sums in our DFT code, 6 runs (99 to 102 atoms): 656 to 905 s each on 16 vCPUs (AMD EPYC)."]}